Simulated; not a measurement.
{"formula": "ZnRh2O4", "space_group": "Fd-3m", "property": "point defect", "of": {"defect": "interstitial H"}, "method": {"name": "HSE06 supercell at one k-point, with the atoms held where r²SCAN left them after a search in PBEsol, and corrected for its size", "program": "VASP 6.6.1, with our DFT code for the band gap and the permittivities, and pydefect 0.10.1 for the correction"}, "notes": ["Charges from +1 to −1 were calculated, in a supercell of 84 atoms whose images lie 10.4 Å apart. There, at one mean-value k-point, away from Γ, VASP relaxed eleven defect structures with PBEsol, and then, with r²SCAN, the best at each charge that the defect held. A relaxation stops, often at its first step in the second functional, once it is predicted to gain under 4 meV more in the first or 8 meV in the second, and that gain is counted. One that runs out of steps may have up to 50 meV left. The size correction (after Kumagai and Oba) uses a static permittivity of 11.0.", "Only its likeliest places were calculated, so a lower one may have been missed. Only the nearest neighbours are listed, so longer bonds may be left out.", "In such a compound of Rh, HSE06's gap may be too wide as well as too narrow, and the levels' depths err with it.", "The remaining notes are on the crystal's structure and ground state.", "The gap of an oxide of Zn, Cd, In or tetravalent Sn in r²SCAN is often half the real one."], "values": {"host_band_gap_eV": 2.9, "stable_charges": [1, 0, -1], "transition_levels": [{"charges": "+1/0", "above_valence_band_eV": 1.82, "below_conduction_band_eV": 1.08}, {"charges": "0/-1", "above_valence_band_eV": 2.53, "below_conduction_band_eV": 0.37}]}, "structure": {"origin_choice": 2, "cell": {"a": 8.521}, "sites": [["Zn", "8a", 0.125, 0.125, 0.125], ["Rh", "16d", 0.5, 0.5, 0.5], ["O", "32e", 0.2599, 0.2599, 0.2599]], "relaxed_in": "r²SCAN", "starting_structure": "a measured one from the Crystallography Open Database"}, "ground_state": {"method": "r²SCAN", "program": "our DFT code", "energy_above_hull_meV_per_atom": 0, "magnetic_order": "none"}, "notes_on_the_results": {"notes": ["VASP then ran HSE06 on three of the defect's structures and on the perfect cell, with the atoms held. Those are the states that were stable in r²SCAN or might become so, and the hybrid hasn't tested any other charge. The valence-band top is the perfect cell's highest level, moved by r²SCAN's step from its k-point to the true top, and the gap of 2.9 eV is HSE06's by our DFT code.", "As the Fermi level rises through the gap, the defect's charge goes from +1 to 0, then −1. (+1/0) lies 1.82 eV above the valence-band top and 1.08 eV below the conduction-band bottom. (0/−1) lies 2.53 eV above the valence-band top and 0.37 eV below the conduction-band bottom.", "Counting from the valence-band top, the study from r²SCAN's energies, in the same gap, has (+1/0) at 1.93 eV; (0/−1) at 2.14 eV.", "At a charge of +1, it has 1 O at 0.98 Å. At a charge of 0, with one unpaired electron and 82% of the atoms' spin on one Rh, it has 1 O at 0.98 Å. At a charge of −1, it has 2 Zn at 1.70 Å."], "on_the_method": {"known_error": "This sort of defect wasn't checked systematically, but donors' levels deeper than 0.1 eV were 0.3 eV from measured ones on average, and anion vacancies' 0.5 eV."}}, "run_times": {"this_property": ["Our DFT code, r²SCAN single point (14 atoms, 4×4×4 k-mesh): 4 s on 4 vCPUs (AMD EPYC 9R14).", "Our DFT code, HSE06 single point with band energies (14 atoms, 5×5×5 k-mesh, bands at 3 k-points): 57 s on 16 vCPUs (AMD EPYC).", "Our DFT code, r²SCAN single point with band energies (14 atoms, 5×5×5 k-mesh, bands at 4 k-points): 7 s on 4 vCPUs (AMD EPYC).", "Our DFT code, r²SCAN DFPT Γ-point phonons, permittivity and Born charges with their ground state (14 atoms, 5×5×5 k-mesh, further k-points of its own for the field's response): 37 s on 16 vCPUs (AMD EPYC).", "pydefect, finite-size charge corrections, 13 runs: 2 to 4 s each on 4 vCPUs, summing to 37 s.", "Its runs, timed or not, include those on the perfect crystal, and the semilocal search for the defect's structures."]}}